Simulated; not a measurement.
{"formula": "CuGa5", "space_group": "Cmmm", "property": "optical response and colour of a metal", "method": {"name": "r²SCAN", "program": "dft", "known_error": "In our tests on 21 metals, its reflectance near 633 nm missed the measured one by 4 percentage points in the median, but by 19 to 28 in copper, TiN and AuAl₂, and in an earlier test by 38 in VN."}, "notes": ["The spectrum is that of independent particles, without local fields or spin–orbit coupling. The free electrons' damping isn't calculated, but taken as 0.1 eV. The transitions between bands are smeared by 0.1 eV, and their lifetimes, which would smooth peaks and dips, are left out.", "A reflectance is a flat surface's at normal incidence, and the colour is that of its mirror reflection in daylight. They and ε are means over polarisations. The film is free-standing and has that mean ε, and the sunlight is AM1.5G. The sphere is far smaller than the wavelength, and a value for a range is a mean over photon energy.", "The lowest plasmon is taken as the first energy at which ε₁ rises through zero with an ε₂ under 2, or under 5 if that zero is sharp. The strongest peak of energy loss can lie far higher. Over 8 eV ε₁ often grazes zero, so the plasmon can be many eV wide, and another zero could have counted. Its energy hasn't been tested against measurement."], "caution": "The crystal's structure or ground state is in some doubt; see the notes after the results.", "values": {"unscreened_plasma_energy_of_free_electrons_eV": 8.99, "least_unscreened_plasma_energy_over_polarisations_eV": 7.65, "polarisation_of_plasmon_and_onset": "along c", "lowest_plasmon_eV": 13.81, "interband_onset_eV": null, "reflectance_percent": {"450 nm": 84, "550 nm": 84, "633 nm": 83, "650 nm": 82}, "permittivity_at_633_nm": {"ε1": -36, "ε2": 28}, "interband_ε2": {"0.5 eV": 93, "0.75 eV": 82, "1 eV": 65, "1.25 eV": 54, "1.5 eV": 37, "2 eV": 26, "3 eV": 8.1, "5 eV": 3.1}, "plasmonic_quality_−ε1/ε2_at_633_nm": 1.3, "colour_CIELAB": {"L*": 93, "a*": 0, "b*": 0, "C*": 0}, "sunlight_absorbed_by_an_opaque_piece_percent": 15, "daylight_through_a_10_nm_film_percent": 11, "width_of_hyperbolic_range_eV": 0.0, "absorption_of_a_small_sphere_in_water_um2_per_um3": {"400 to 700 nm": 5.4, "700 to 1350 nm": 1.6}, "mean_interband_ε2_from_800_to_2500_nm": 66}, "structure": {"cell": {"a": 4.051, "b": 19.271, "c": 2.682}, "sites": [["Cu", "2a", 0, 0, 0], ["Ga", "2c", 0.5, 0, 0.5], ["Ga", "4i", 0, 0.3014, 0], ["Ga", "4j", 0, 0.1202, 0.5]], "relaxed_in": "r²SCAN", "starting_structure": "a calculated one from the Alexandria database"}, "ground_state": {"method": "r²SCAN", "program": "dft", "energy_above_hull_meV_per_atom": 132, "magnetic_order": "none"}, "notes_on_the_results": {"notes": ["The free electrons' plasma energy is 8.99 eV (9.1 along a, 7.7 along b and 10.0 along c). The plasmon is given for light polarised along c, where the crystal conducts best. With the transitions between bands, the lowest plasmon lies at 13.81 eV, where that polarisation's ε₁ rises through zero and ε₂, with the free electrons' part, is 0.22.", "For light polarised along c, the ε₂ of the transitions between bands is already over 1 at 0.3 eV, the lowest energy that is looked at, so no onset is given. A clear window, in which it stays under 1 just above the plasmon, is looked for only where the plasmon lies under 5 eV.", "At 633 nm, by axis, ε is −32 + 29i along a, −26 + 35i along b and −51 + 20i along c. Depending on the polarisation, it reflects 80% along a, 77% along b and 91% along c, a contrast of 14 points.", "The absorption of a small sphere of it in water has no strong, clear peak between 0.5 and 5 eV, but rises to 86 μm² per μm³ by 5 eV. The sphere's plasmon needs ε₁ near −3.5 and a small ε₂.", "The remaining notes are on the crystal's structure and ground state.", "The crystal's relaxation moved far from the starting structure.", "Another structure of this formula, one from Alexandria in space group I4/mcm, lies 58 meV per atom below the crystal."]}, "run_times": {"this_property": ["r²SCAN single point with independent-particle optics (6 atoms, 576 k-points, 144-point k-mesh for the optics, 77 bands, k·p interpolation between the k-points): 84 s on 4 vCPUs (Intel Xeon)."]}}